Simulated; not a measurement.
{"formula": "Cu2HgSiTe2Se2", "space_group": "C2", "property": "surface energy and band edges", "of": {"face": "(1 1 0)", "terminations": ["half a plane of Hg, with Te at 0.73 Å beneath it as cut", "half a plane of Hg, with Se at 0.74 Å beneath it as cut"]}, "method": {"name": "r²SCAN+rVV10 on a slab, with HSE06 for the band edges that are marked so", "program": "dft", "known_error": "In our tests on ten faces, ionisation energies were on average 0.4 eV off in HSE06 and 0.8 in r²SCAN, and up to 1.1 and 1.7 too low (MgO), and seven faces' affinities 0.3 and 0.4 eV off on average, and up to 0.9 and 1.2; the surface energy is untested."}, "notes": ["The cut leaves half of one plane on each side, and a face that ends in a whole plane can have very different values.", "The cut breaks 2.6 Cu–Se (2.40 Å), 2.6 Cu–Te (2.56 Å), 2.6 Hg–Se (2.72 Å) and 2.6 Hg–Te (2.80 Å) bonds per nm², for the two new faces together.", "The slab's two sides differ, so its energy and stress are their means, and any pair of numbers is in the order of the terminations.", "The slab is bare and stoichiometric. A learned potential (PET-OMat) chose its cut and starting positions, from which r²SCAN+rVV10 relaxed it, with its middle held. A reconstruction may have been missed.", "The values leave out spin–orbit coupling.", "The remaining notes are on the crystal's structure and ground state.", "r²SCAN+rVV10 puts Cu's and Ag's filled d levels too high, so such a compound's gap is typically 0.6 to 1.1 eV too narrow, and can close."], "caution": "Some of these results are doubtful; see the notes after them.", "values": {"mean_surface_energy_J_per_m2": 0.5, "ionisation_energy_eV": [4.59, 4.59], "electron_affinity_eV": [4.36, 4.36], "ionisation_energy_hse06_eV": [4.99, 4.97], "electron_affinity_hse06_eV": [4.15, 4.14], "mean_tensile_surface_stress_averaged_over_directions_N_per_m": -0.1, "outer_atoms_move_out_from_slab_middle_A": [{"Hg": -1.04}, {"Hg": -1.16}]}, "structure": {"cell": {"a": 12.661, "b": 5.932, "c": 5.909, "beta": 116.7}, "sites": [["Cu", "4c", 0.2499, 0, 0.2774], ["Hg", "2a", 0, 0.507, 0], ["Si", "2b", 0, 0.0332, 0.5], ["Te", "4c", 0.1391, 0.7859, 0.8607], ["Se", "4c", 0.1297, 0.2366, 0.4011]], "relaxed_in": "r²SCAN+rVV10", "starting_structure": "a calculated one from the Open Quantum Materials Database", "slab": {"atoms": 64, "thickness_A": 21.0, "surface_cell": {"a": 6.99, "b": 11.01, "gamma": 101.4}}}, "ground_state": {"method": "r²SCAN+rVV10", "program": "dft", "energy_above_hull_meV_per_atom": 31, "magnetic_order": "none"}, "notes_on_the_results": {"notes": ["Relaxing moves Hg atoms by up to 1.3 Å, so the values are of a face that has rearranged, and may no longer end as it was cut.", "Another cut of this face, which the learned potential puts about as low or lower, wasn't calculated to the end or failed a check."]}, "run_times": {"this_property": ["The learned potential PET-OMat, first guess at the structure, which DFT may not use (8 atoms): 18 s on 4 vCPUs (Intel Xeon).", "The learned potential PET-OMat, screening and relaxations of candidate slabs, 3 runs (at most 128 atoms): from 46 s (1 face) to 5.6 min (15 faces) on 16 vCPUs, summing to 7.3 min.", "r²SCAN+rVV10 relaxation in a fixed cell (24 atoms, 16 k-points, cell with vacuum, 6 steps): 2.0 min on 4 vCPUs (Intel Xeon 6975P-C).", "r²SCAN+rVV10 relaxation in a fixed cell, 5 runs (cell with vacuum): from 45 s (32 atoms, 16 k-points, 5 steps) to 3.7 min (64 atoms, 12 k-points, 8 steps) on 16 vCPUs (AMD EPYC), summing to 11 min.", "r²SCAN+rVV10 single point, 4 runs: from 29 s (8 atoms, 175 k-points) to 1.7 min (24 atoms, 25 k-points, cell with vacuum) on 4 vCPUs, summing to 3.5 min.", "r²SCAN+rVV10 single point, 20 runs: from 16 s (16 atoms, 105 k-points) to 4.3 min (64 atoms, 40 k-points, cell with vacuum) on 16 vCPUs (AMD EPYC), summing to 29 min.", "r²SCAN+rVV10 single point, 4 runs: from 34 s (8 atoms, 150 k-points) to 4.1 min (8 atoms, 1,040 k-points) on 4 vCPUs (Intel Xeon), summing to 12 min.", "r²SCAN+rVV10 single point, 2 runs (48 atoms, 15 k-points, cell with vacuum): 78 to 79 s each on 16 vCPUs (AMD EPYC).", "r²SCAN+rVV10 single point with band energies, 4 runs (cell with vacuum): from 68 s (32 atoms, 25 k-points, bands at 28 k-points) to 4.0 min (64 atoms, 15 k-points, bands at 17 k-points) on 16 vCPUs (AMD EPYC), summing to 12 min.", "r²SCAN+rVV10 single point with band energies, 2 runs (8 atoms, bands at 1 k-point): 15 s (75 k-points) and 24 s (5×5×5 k-mesh) on 4 vCPUs (AMD EPYC).", "HSE06 single point with band energies, 2 runs (8 atoms, 75 k-points): 26 s (bands at 1 k-point) and 36 s (bands at 5 k-points) on 16 vCPUs.", "HSE06 single point (8 atoms, 75 k-points): 1.7 min on 16 vCPUs (Intel Xeon).", "HSE06 single point, 4 runs (cell with vacuum): from 67 s (24 atoms, 9 k-points) to 5.7 min (48 atoms, 6 k-points) on 16 vCPUs (AMD EPYC), summing to 17 min.", "r²SCAN+rVV10 relaxation in a fixed cell, 2 runs (48 atoms, cell with vacuum, 7 steps): 1.8 min (8 k-points) and 2.1 min (12 k-points) on 16 vCPUs (AMD EPYC).", "Together these used 24 vCPU-hours.", "These runs were for 6 cuts of its faces together."]}}